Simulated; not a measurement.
{"formula": "Ba2YAlSe5", "space_group": "P-1", "property": "point defect", "of": {"defect": "Y on Al's site"}, "method": {"name": "r²SCAN+rVV10 supercell at one k-point, searched from several starting structures in PBEsol, corrected for its size, and set against HSE06's band edges", "program": "VASP 6.6.1, with our DFT code for the band edges and the permittivity, and pydefect 0.10.1 for the correction", "known_error": "This sort of defect wasn't checked systematically, but donors' levels deeper than 0.1 eV were 0.4 eV from measured ones on average, and anion vacancies' 0.6 eV, and localised holes were up to 0.8 eV too deep; formation energies were 0.5 eV off for Schottky and Frenkel pairs, nearly all in halides, and a like calculation of neutral oxygen vacancies was 0.8 eV off."}, "notes": ["Charges from +2 to −2 were calculated, in a supercell of 54 atoms whose images lie 10.6 Å apart. There, at one mean-value k-point, away from Γ, VASP relaxed 16 defect structures with PBEsol, and then, with r²SCAN+rVV10, the best at each charge that the defect held. A relaxation stops, often at its first step in the second functional, once it is predicted to gain under 4 meV more in the first or 8 meV in the second, and that gain is counted. One that runs out of steps may have up to 50 meV left. The size correction (after Kumagai and Oba) uses a static permittivity of 11.5 to 12.5 by axis.", "The remaining notes are on the crystal's structure and ground state.", "The gap in r²SCAN+rVV10 is typically 20 to 30% too narrow, by our tests."], "values": {"host_band_gap_eV": 2.53, "stable_charges": [1, 0], "transition_levels": [{"charges": "+1/0", "above_valence_band_eV": 0.35, "below_conduction_band_eV": 2.18, "kind": "hole localised at the defect"}], "formation_energy_with_fermi_level_at_valence_band_top_eV": {"+2": 1.43, "+1": 1.37, "0": 1.73}, "formation_energy_with_fermi_level_in_mid_gap_eV": 1.73, "growth_for_these_energies": {"favours_the_defect": "most", "chemical_potentials_from_elements_at_0_K_eV": {"Y": -2.67, "Al": 0.0}, "in_equilibrium_with": ["solid Ba₅Al₂Se₈ (structure by analogy)", "solid BaY₂Se₄ from the Materials Project"]}, "opposite_growth": {"chemical_potentials_from_elements_at_0_K_eV": {"Y": -2.9, "Al": 0.0}, "in_equilibrium_with": ["solid Ba₅Al₂Se₈ (structure by analogy)", "solid BaAl₂Se₄ from the Materials Project"], "adds_to_formation_energy_eV": 0.22}, "unpaired_electrons": {"+1": 1, "0": 0}, "capture_of_a_carrier": {"charge_before": 1, "captures": "electron", "zero_phonon_line_eV": 2.18, "relaxation_energy_eV": 0.76, "mean_phonon_energy_meV": 19, "huang_rhys_factor": 41.0, "classical_barrier_to_nonradiative_capture_eV": 0.66, "emission_peak_if_radiative_eV": 1.41, "emission_width_at_300_K_eV": 0.48}}, "structure": {"cell": {"a": 7.293, "b": 8.683, "c": 9.424, "alpha": 103.57, "beta": 102.9, "gamma": 107.46}, "sites": [["Ba", "2i", 0.1308, 0.4759, 0.2893], ["Ba", "2i", 0.1627, 0.991, 0.2951], ["Y", "2i", 0.4977, 0.2295, 0.998], ["Al", "2i", 0.3044, 0.3717, 0.6899], ["Se", "2i", 0.008, 0.7582, 0.5057], ["Se", "2i", 0.2037, 0.9108, 0.9453], ["Se", "2i", 0.2117, 0.4076, 0.9252], ["Se", "2i", 0.4815, 0.6499, 0.6876], ["Se", "2i", 0.488, 0.1866, 0.6852]], "relaxed_in": "r²SCAN+rVV10", "starting_structure": "a guess, made by putting other elements into another crystal's structure, and relaxing or resizing it with learned potentials"}, "ground_state": {"method": "r²SCAN+rVV10", "program": "our DFT code", "energy_above_hull_meV_per_atom": 0, "magnetic_order": "none"}, "notes_on_the_results": {"notes": ["Aligned by the mean electrostatic potential, HSE06's valence-band top lies 0.30 eV below r²SCAN+rVV10's, and its conduction-band bottom 0.17 eV above r²SCAN+rVV10's, whose gap is 2.06 eV with the supercell's settings. Unless it is said below, a deep level stays put while those edges move, so its depth changes by that edge's shift.", "At the level (+1/0) the hole is localised on a pair of Se that were 3.67 Å apart. Its energy is taken from the orbital that it empties, in the distorted cell with that orbital filled, since r²SCAN would spread it out, and moves with the valence-band top from r²SCAN to HSE06.", "At a charge of 0, it has 4 Se at 2.62 to 2.70 Å, where Al had 4 Se at 2.34 to 2.44 Å. At a charge of +1 the defect has the localised hole. It is shared by two Se, which close from 3.67 to 3.11 Å and hold 38% and 31% of its orbital.", "At a charge of +2 it or the atoms near it can rearrange, but the best such structure that was found misses being stable by 0.06 eV where it comes nearest: it has 4 Se at 2.63 to 2.84 Å, where Al had 4 Se at 2.34 to 2.44 Å, and lies 0.8 Å off the site, and 2 Se atoms have moved 0.7 to 0.8 Å off their sites, and two Se have formed a bond of 2.42 Å.", "At a charge of +1 the defect can capture an electron from the conduction-band bottom, which frees 2.18 eV. The atoms then move, by 6.4 amu^½ Å in mass-weighted distance, and give 0.76 eV to phonons, so the emission peaks at 1.41 eV. Of that relaxation, 0.17 eV is the correction for the cell's size, mostly for the ions' polarisation beyond it. The motion and its forces are only those within the cell. By the forces that set off that motion, the phonons' mean energy is 19 meV, and so the Huang–Rhys factor is 41. That makes the band 0.28 eV wide at half its height in the cold, and 0.48 eV at 300 K. The two states' parabolas cross 0.66 eV up, which is the classical barrier to capture without light. Any error in HSE06's gap passes into these energies. Stiff modes rule the phonons' mean energy, so the Huang–Rhys factor is a lower bound. In our tests in GaN, this method's emission peaks were 0.15 to 0.9 eV too low.", "An electron that might trap itself beside it wasn't sought. Only the nearest neighbours are listed, so longer bonds may be left out. Where Y has a partly filled d shell, its levels are less sure, since r²SCAN misplaces such a shell. HSE06 often makes so wide a gap too narrow, by a few tenths of an eV or, in the widest, by over 2 eV, so levels may lie further from one edge or both than is given, and one just inside the true gap may be missed. The edges' error also passes into the formation energies of charged states, and of those with a shallow or localised carrier."]}, "run_times": {"this_property": ["Our DFT code, r²SCAN single point (18 atoms, 24 k-points): 19 s on 4 vCPUs (AMD EPYC).", "Our DFT code, r²SCAN single point (18 atoms, 80 k-points): 17 s on 16 vCPUs (AMD EPYC).", "Our DFT code, r²SCAN single point with band energies, 3 runs (18 atoms, 24 k-points): from 10 s (bands at 14 k-points) to 22 s (bands at 93 k-points) on 16 vCPUs (AMD EPYC), summing to 44 s.", "Our DFT code, HSE06 single point with band energies (18 atoms, 24 k-points, bands at 1 k-point): 3.9 min on 32 vCPUs (Intel Xeon).", "Our DFT code, r²SCAN single point with band energies (18 atoms, 36 k-points, bands at 4 k-points): 8 s on 16 vCPUs (AMD EPYC).", "Our DFT code, r²SCAN DFPT Γ-point phonons, permittivity and Born charges with their ground state (18 atoms, 36 k-points, further k-points of its own for the field's response): 94 s on 16 vCPUs (AMD EPYC).", "pydefect, finite-size charge corrections, 22 runs: 1 to 5 s each on 4 vCPUs, summing to 44 s.", "Its runs, timed or not, include those on the perfect crystal, and any on an element, but not those behind its hull of competing phases."]}}